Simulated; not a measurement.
{"formula": "BaSrSiSe4", "space_group": "P2_1/m", "property": "phonon spectrum", "method": {"name": "harmonic phonons by finite displacements in r²SCAN+rVV10", "program": "Our DFT code for the forces and phonopy 4.13 for the interpolation, with our own scripts for the force constants and sums", "known_error": "In our tests of r²SCAN, 11 of 136 crystals with a measured structure had an imaginary mode, and in 7 crystals whose lowest mode was at 20i to 73i cm⁻¹, VASP's lay within 9 cm⁻¹ of it."}, "notes": ["The force constants are from frozen waves at 8 distinct wavevectors, on a superlattice that is at least 13 Å across.", "The LO–TO splitting is from Born charges and ε∞ found by perturbation theory in our DFT code with r²SCAN.", "The optical frequencies at Γ are without the shift of the longitudinal modes.", "The zone's boundary is listed only where a wave doubles the cell.", "The dispersion's lines are in the reciprocal axes of the conventional cell, and run from Γ up to the wave that doubles the primitive cell. A point with * is interpolated, which is least sure for the lowest branches, and can make a real mode imaginary. At ζ = 0 the longitudinal modes have their shift for that direction.", "A negative frequency is an imaginary one.", "Wavevectors q are in the reciprocal axes of the conventional cell.", "The remaining notes are on the crystal's structure and ground state.", "The gap in r²SCAN+rVV10 is typically 20 to 30% too narrow, by our tests."], "caution": "Some of these results are doubtful; see the notes after them.", "values": {"has_imaginary_modes": true, "most_imaginary_frequency_cm-1": -18, "most_imaginary_at": "Γ", "highest_frequency_cm-1": 460, "optical_frequencies_at_gamma_cm-1": [-18, 38, 49, 61, 64, 69, 70, 71, 72, 79, 81, 84, 88, 98, 103, 110, 110, 112, 113, 119, 126, 128, 132, 132, 133, 133, 140, 164, 166, 176, 180, 234, 234, 419, 421, 422, 426, 437, 442], "highest_longitudinal_frequency_at_gamma_cm-1": 460, "frequencies_at_zone_boundary_cm-1": {"q = (1/2, 0, 0)": [-14, 19, 50, 51, 52, 53, 59, 63, 64, 66, 69, 71, 75, 82, 84, 89, 98, 98, 103, 106, 111, 112, 113, 128, 129, 132, 134, 143, 146, 153, 163, 164, 175, 180, 234, 236, 420, 421, 424, 428, 442, 452], "q = (0, 0, 1/2)": [-11, 38, 41, 41, 43, 48, 62, 62, 63, 69, 70, 70, 78, 82, 83, 85, 98, 103, 107, 108, 117, 120, 121, 124, 131, 131, 132, 133, 142, 142, 164, 169, 177, 179, 235, 235, 420, 422, 424, 425, 437, 458], "q = (1/2, 0, 1/2)": [-9, 25, 32, 36, 42, 53, 54, 62, 63, 70, 72, 76, 77, 82, 85, 85, 101, 103, 107, 110, 115, 115, 119, 123, 127, 132, 133, 140, 145, 147, 164, 165, 176, 177, 234, 235, 421, 422, 424, 428, 446, 446], "q = (0, 1/2, 0)": [36, 36, 45, 45, 50, 50, 59, 59, 69, 69, 76, 76, 83, 83, 87, 87, 103, 103, 107, 107, 122, 122, 127, 127, 131, 131, 146, 146, 147, 147, 163, 163, 165, 165, 231, 231, 420, 420, 424, 424, 438, 438], "q = (1/2, 1/2, 0)": [39, 39, 46, 46, 51, 51, 62, 62, 72, 72, 78, 78, 80, 80, 89, 89, 90, 90, 110, 110, 118, 118, 130, 130, 140, 140, 144, 144, 149, 149, 161, 161, 164, 164, 231, 231, 421, 421, 431, 431, 433, 433], "q = (0, 1/2, 1/2)": [40, 40, 49, 49, 53, 53, 61, 61, 65, 65, 72, 72, 82, 82, 96, 96, 101, 101, 110, 110, 122, 122, 128, 128, 130, 130, 144, 144, 146, 146, 162, 162, 164, 164, 231, 231, 416, 416, 424, 424, 442, 442], "q = (1/2, 1/2, 1/2)": [43, 43, 46, 46, 53, 53, 60, 60, 65, 65, 75, 75, 82, 82, 87, 87, 99, 99, 108, 108, 119, 119, 128, 128, 140, 140, 145, 145, 148, 148, 160, 160, 164, 164, 230, 230, 424, 424, 429, 429, 431, 431]}, "dispersion_cm-1": {"(ζ, 0, 0)": {"ζ = 0": [-18, 0, 0, 0, 38, 49, 61, 64, 69, 71, 72, 75, 79, 81, 84, 89, 98, 103, 110, 110, 113, 113, 126, 128, 131, 132, 132, 133, 140, 148, 164, 166, 176, 184, 234, 237, 419, 421, 422, 428, 437, 456], "ζ = 1/4*": [-17, 14, 33, 38, 42, 52, 59, 62, 64, 71, 72, 72, 75, 83, 83, 91, 97, 100, 106, 110, 111, 113, 119, 129, 130, 132, 134, 139, 143, 150, 162, 167, 175, 182, 234, 236, 420, 421, 423, 428, 439, 454], "ζ = 1/2": [-14, 19, 50, 51, 52, 53, 59, 63, 64, 66, 69, 71, 75, 82, 84, 89, 98, 98, 103, 106, 111, 112, 113, 128, 129, 132, 134, 143, 146, 153, 163, 164, 175, 180, 234, 236, 420, 421, 424, 428, 442, 452]}, "(0, ζ, 0)": {"ζ = 0": [0, 0, 0, 38, 39, 49, 63, 64, 70, 71, 72, 72, 79, 81, 84, 88, 98, 103, 110, 111, 112, 119, 123, 126, 128, 132, 132, 133, 140, 146, 164, 165, 176, 180, 234, 234, 419, 422, 426, 435, 437, 442], "ζ = 1/4*": [16, 25, 36, 43, 46, 49, 63, 65, 66, 71, 72, 73, 81, 83, 84, 89, 101, 104, 106, 111, 119, 120, 126, 126, 128, 130, 138, 140, 141, 147, 163, 164, 172, 174, 232, 233, 419, 423, 423, 430, 438, 439], "ζ = 1/2": [36, 36, 45, 45, 50, 50, 59, 59, 69, 69, 76, 76, 83, 83, 87, 87, 103, 103, 107, 107, 122, 122, 127, 127, 131, 131, 146, 146, 147, 147, 163, 163, 165, 165, 231, 231, 420, 420, 424, 424, 438, 438]}, "(0, 0, ζ)": {"ζ = 0": [-18, 0, 0, 0, 38, 49, 61, 64, 69, 71, 71, 72, 79, 81, 84, 89, 98, 103, 110, 110, 113, 119, 126, 128, 128, 132, 133, 133, 140, 146, 164, 167, 176, 183, 234, 234, 419, 421, 422, 431, 437, 458], "ζ = 1/4*": [-15, 20, 22, 37, 43, 54, 55, 63, 64, 69, 70, 73, 81, 82, 83, 89, 99, 100, 110, 110, 115, 118, 124, 127, 130, 132, 132, 133, 141, 143, 164, 168, 176, 181, 234, 235, 420, 421, 422, 429, 437, 458], "ζ = 1/2": [-11, 38, 41, 41, 43, 48, 62, 62, 63, 69, 70, 70, 78, 82, 83, 85, 98, 103, 107, 108, 117, 120, 121, 124, 131, 131, 132, 133, 142, 142, 164, 169, 177, 179, 235, 235, 420, 422, 424, 425, 437, 458]}}, "density_of_states": {"bin_width_cm-1": 25, "percent_of_modes": [1, 9, 16, 14, 13, 17, 8, 1, 0, 5, 0, 0, 0, 0, 0, 0, 6, 8, 0], "percent_imaginary": 0.3}, "mean_frequency_cm-1": null, "zero_point_energy_meV_per_atom": null, "vibrational_entropy_J_per_K_mol_atoms": null, "isochoric_heat_capacity_J_per_K_mol_atoms": null}, "structure": {"cell": {"a": 6.903, "b": 6.992, "c": 8.829, "beta": 108.43}, "sites": [["Ba", "2e", 0.2241, 0.25, 0.4274], ["Sr", "2e", 0.2742, 0.25, 0.9484], ["Si", "2e", 0.7114, 0.25, 0.8029], ["Se", "2e", 0.8896, 0.25, 0.0659], ["Se", "2e", 0.9048, 0.25, 0.6362], ["Se", "4f", 0.5025, 0.0041, 0.2525]], "relaxed_in": "r²SCAN+rVV10", "starting_structure": "a calculated one from the Alexandria database"}, "ground_state": {"method": "r²SCAN+rVV10", "program": "our DFT code", "energy_above_hull_meV_per_atom": 0, "magnetic_order": "none"}, "notes_on_the_results": {"notes": ["There are imaginary modes at 4 of the 8 wavevectors that were calculated. The lowest calculated mode is 18i cm⁻¹ at Γ. It has 72% of its kinetic energy on Se and 22% on Sr, and moves the atoms mostly along b. Se moves furthest. So the crystal would probably distort at 0 K, unless zero-point motion prevents it. Heat can make such a structure stable, which harmonic phonons can't show.", "The sums over the modes don't count as values, since they need every mode to be real. With every imaginary mode, which is 0.3% of all, taken as a real one of the same size, the sums over the zone give a mean frequency of 153 cm⁻¹, a zero-point energy of 28.5 meV per atom, and at 298 K an entropy of 40.2 and a heat capacity of 23.3 J/(K·mol of atoms). The lowest gap in the spectrum runs from 153 to 160 cm⁻¹."]}, "run_times": {"this_property": ["Our DFT code, r²SCAN+rVV10 single point (14 atoms, 48 k-points): 29 s on 4 vCPUs (AMD EPYC).", "Our DFT code, r²SCAN+rVV10 single point, 109 runs: from 8 s (14 atoms, 48 k-points) to 32 s (28 atoms, 24 k-points) on 16 vCPUs (AMD EPYC), summing to 39 min.", "Our DFT code, r²SCAN DFPT permittivity and Born charges with their ground state (14 atoms, 36 k-points, 120-point k-mesh for the density and further k-points of its own for the field's response): 95 s on 16 vCPUs (AMD EPYC).", "phonopy, phonon spectrum and thermal properties from given force constants (14 atoms): 3 s on 4 vCPUs (AMD EPYC).", "phonopy, phonon density of states from given force constants (14 atoms): 2 s on 4 vCPUs (AMD EPYC).", "phonopy, phonon dispersion from given force constants (14 atoms): 1 s on 4 vCPUs (AMD EPYC).", "Together these used 11 vCPU-hours."]}}